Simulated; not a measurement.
{"formula": "TiMo3N4", "space_group": "Pm-3m", "property": "Raman spectrum", "method": {"name": "harmonic modes at Γ, from force constants by displacements in r²SCAN", "program": "The DFT code, with our own scripts for the modes and their symmetries", "known_error": "In our tests on 8 metals, half of 23 measured Raman lines were met within 2.1%, but three were 13 to 15% off; none of those crystals had an imaginary mode at Γ."}, "notes": ["The magnetic order has less symmetry than the atoms, and the modes are averaged over its domains, so any splitting that it causes is left out.", "Scattering by magnons is left out.", "The k-points can move a metal's low modes far: in our tests a denser mesh raised one by half in one metal, and made a large imaginary one real in another."], "caution": "Some of these results are doubtful; see the notes after them.", "structure": {"cell": {"a": 4.32}, "sites": [["Ti", "1a", 0, 0, 0], ["Mo", "3c", 0, 0.5, 0.5], ["N", "1b", 0.5, 0.5, 0.5], ["N", "3d", 0.5, 0, 0]], "relaxed_in": "r²SCAN", "starting_structure": "an ordered model of a disordered alloy, made by putting other elements into a structure from the Materials Project or the Crystallography Open Database and relaxing it with the learned potential PET-OMat"}, "values": {"lines_allowed_by_symmetry": 0, "strongest_line_cm-1": null, "strongest_line_percent_of_area": null, "strongest_line_efficiency_1e-9_per_cm_per_sr": null, "total_efficiency_1e-9_per_cm_per_sr": null, "lines": [], "optical_modes_by_where_symmetry_allows_them": {"infrared": "5T1u", "neither Raman nor infrared": "2T2u"}}, "ground_state": {"method": "r²SCAN", "program": "dft", "energy_above_hull_meV_per_atom": 311, "magnetic_order": "ferrimagnetic"}, "notes_on_the_results": {"notes": ["There is no first-order Raman line. Weaker scattering by pairs of phonons isn't calculated.", "No strongest line or area counts as a value, since the structure is unstable as calculated.", "An imaginary frequency means that in r²SCAN the crystal would distort along that vibration. Moving the atoms along the vibration at 296i cm⁻¹ would lower the space group to P4mm, R3m or Amm2, or further, depending on how its components are combined.", "An imaginary mode, T1u at 296i cm⁻¹, isn't Raman-active, and so isn't among the lines.", "Its harmonic spectrum, by frozen waves, has a mode of 298i cm⁻¹ at Γ, so the crystal may distort at 0 K, and all of this is for the undistorted structure. r²SCAN can invent an imaginary mode in a magnetic metal: in our test it gave a stable ferromagnet (hcp Co) a large one, in two programs. But 22% of the modes in its spectrum are imaginary, against 1% in that test.", "The remaining notes are on the crystal's structure and ground state.", "Only some starts reach its moments, and DFT often gives such a metal moments that the real one lacks, so this one's may not be real."]}, "run_times": {"this_property": ["r²SCAN finite-difference Γ-point phonons with their ground state (8 atoms, 1,024 k-points, spin-polarised): 3.7 min on 16 vCPUs (Intel Xeon)."]}}